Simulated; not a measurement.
{"formula": "Ag5(PO4)Te", "space_group": "P4/nmm", "property": "refractive index and optical absorption", "method": {"name": "r²SCAN by independent particles, moved to HSE06's gap, without excitons, local fields, phonons or spin–orbit coupling", "program": "dft", "known_error": "In our tests on 54 crystals with direct gaps over 1.2 eV, it missed the refractive index measured below the gap by 3% on average, while Abbe numbers were about a quarter too high, and absorption near the edge was often only half the measured."}, "notes": ["Local fields, which are strong in a molecule or a molecular ion, would lower the index most along its bonds, and can halve the birefringence. If p, d or f levels of Te form a band edge, spin–orbit coupling mixes them, which can shrink the spread between polarisations.", "The onsets share the error of HSE06's gap. In our tests on 80 compounds of Cu or Ag, HSE06 missed the measured gap by 0.35 eV on average, and was usually too narrow.", "The remaining notes are on the crystal's structure and ground state.", "r²SCAN puts Cu's and Ag's filled d levels too high, so such a compound's gap is typically 0.8 to 1.5 eV too narrow, and can close."], "caution": "Some of these results are doubtful; see the notes after them.", "values": {"refractive_index_at_long_wavelengths": 2.5, "electronic_permittivity": 6.25, "refractive_index_at_589_nm": 2.77, "refractive_index_at_589_nm_by_polarisation": {"across c": 2.83, "along c": 2.65}, "birefringence_at_long_wavelengths": 0.118, "birefringence_at_589_nm": 0.186, "abbe_number": null, "onset_of_direct_absorption_at_1_per_μm_eV": 1.78, "onset_above_band_gap_eV": 0.4, "onset_of_direct_absorption_at_10_per_μm_eV": 2.81, "direct_absorption_at_589_nm_per_μm": 2.5, "efficiency_of_an_ideal_solar_cell_0.5_μm_thick_by_direct_absorption_percent": 18.7}, "structure": {"origin_choice": 2, "cell": {"a": 6.986, "c": 7.387}, "sites": [["Ag", "2c", 0.25, 0.25, 0.0347], ["Ag", "8j", 0.0283, 0.0283, 0.2982], ["P", "2a", 0.75, 0.25, 0], ["O", "8i", 0.25, 0.5673, 0.8807], ["Te", "2c", 0.25, 0.25, 0.5112]], "relaxed_in": "r²SCAN", "starting_structure": "a calculated one from the Materials Project"}, "ground_state": {"method": "r²SCAN", "program": "dft", "energy_above_hull_meV_per_atom": 0, "magnetic_order": "none"}, "notes_on_the_results": {"notes": ["Every transition is moved up by 0.67 eV, which makes the least direct gap 1.75 eV, as in HSE06. The band gap in HSE06 is 1.38 eV, and without phonons nothing is absorbed between the two.", "The transition across r²SCAN's least direct gap, at Γ, is allowed: its Kane energy 2|p|²/m is 1.33 eV, as a mean over polarisations (2.0 across c and 0.00 along c). That is summed over the 2 transitions within about 0.03 eV of the lowest.", "Some polarisation reaches 1 per μm at 1.77 eV, and at 2.42 eV all of them do, a spread of 0.66 eV. By axis, it is first reached at 1.77 eV across c and 2.42 eV along c.", "Up to 9 eV, the mean ε₂, smoothed, has peaks of 7.8 at 3.3 eV, 7.3 at 5.5 eV and 6.2 at 6.4 eV.", "Light of 589 nm lies above the direct gap, so the index there is the real part of a complex one, which we haven't tested and which can change fast with the wavelength. The mean index rises by 0.2362 from 656 to 486 nm, for an Abbe number of 7.5, which doesn't count, since the crystal absorbs at or near those wavelengths.", "Sunlight (AM1.5G) offers 33.7 mA/cm² above the band gap of 1.38 eV, of which a film 500 nm thick on a mirror, with no reflection at its front, absorbs 19.1 by direct transitions. With only the radiative loss of a perfect absorber with that gap, a film's efficiency would be 18.7%. With so indirect a gap a real film also absorbs with a phonon's help, as silicon does, and could be far more efficient.", "Spin–orbit coupling, which is left out, narrows the least direct gap by 0.14 eV, and may move the onsets by as much."]}, "run_times": {"this_property": ["HSE06 single point with band energies (22 atoms, 54 k-points, bands at 1 k-point): 75 s on 16 vCPUs (Intel Xeon).", "r²SCAN single point with independent-particle optics, 2 runs (22 atoms, 5×5×5 k-mesh): 38 s (1 k-point for the optics, 30 empty bands) and 11 min (74 empty bands) on 4 vCPUs (AMD EPYC).", "Together these used 67 vCPU-minutes."]}}